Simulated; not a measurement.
{"formula": "C5H5BrCuIN2", "space_group": "P2_1/c", "property": "relaxed structure and formation energy", "method": {"name": "r²SCAN+rVV10", "program": "dft", "known_error": "On molecular and organic crystals with hydrogen in our tests, none with a Hubbard U, it put 14 formation energies 0.1 eV per atom below their measured enthalpies, and made volumes 5% too small, on average. Its competing phases and elements may have used any of our builds. Put on one zero, their energies agreed within 0.13 meV per atom in nine of ten, but about one magnetic run in fifty ended in another state."}, "notes": ["The values with spin–orbit coupling rest on a further run, with no atom moved. All the others leave it out.", "The hull is built from a list of measured and predicted phases of these elements, in the same method. Most of those were relaxed by a learned potential and then loosely by DFT, which in a few left the potential's cell as it was.", "In our tests the cohesive energies of 22 transition metals missed by 0.4 eV per atom on average, and a compound carries its elements' errors in proportion.", "The formation energy leaves out zero-point energy, which matters with so much hydrogen, and in our tests those of compounds rich in N–H bonds lay 0.06 to 0.19 eV per atom below their measured enthalpies.", "An organic compound can lie far above the hull and still keep, since its bonds change only over high barriers.", "The groups are judged by their atoms' distances, and leave out bonds to metals.", "A label such as C1 counts that element's sites, in the structure's order.", "Our list of phases has no other structure of this formula, so none was compared.", "r²SCAN binds monovalent Cu in halides too weakly against divalent Cu and the metal, by 0.3 to 0.5 eV for each Cu atom in our tests against measurement. So it makes the real CuCl, CuBr and CuI unstable, and halides with less Cu too stable.", "r²SCAN+rVV10 puts Cu's and Ag's filled d levels too high, so such a compound's gap is typically 0.6 to 1.1 eV too narrow, and can close."], "values": {"formation_energy_eV_per_atom": -0.073, "energy_above_hull_meV_per_atom": 239, "cohesive_energy_eV_per_atom": 4.53, "band_gap_eV": 1.85, "gap_is_direct": true, "least_direct_gap_eV": 1.85, "density_g_per_cm3": 3.16, "volume_Å3_per_atom": 12.73, "magnetic_order": "none", "formation_energy_with_spin_orbit_eV_per_atom": -0.07, "band_gap_with_spin_orbit_eV": 1.79, "least_direct_gap_with_spin_orbit_eV": 1.79, "covalent_groups_of_non_metals_per_formula_unit": {"C5H5BrN2": 1}, "dimensions_of_bonding": 1, "is_polar": false, "nearest_neighbours_Å": {"N–H": 1.01, "C–H": 1.08, "C–N": 1.35, "C–C": 1.38, "C–Br": 1.9, "Cu–N": 2.03, "Cu–I": 2.6}, "neighbours": {"Cu": "1 N at 2.03 Å, 3 I (1 at 2.60, 1 at 2.62 and 1 at 2.70 Å) and 2 Cu at 2.91 Å [CuNI₃ tetrahedron, angles 101 to 114°]", "C1": "1 H at 1.08 Å, 1 N at 1.35 Å and 1 C at 1.38 Å (N–C–C 123°)", "C2": "2 C at 1.38 and 1.39 Å (120° apart) and 1 Br at 1.90 Å", "C3": "2 N at 1.35 and 1.36 Å and 1 C at 1.40 Å", "C4 and C5": "1 H at 1.08 Å and 2 C at 1.38 to 1.40 Å (C–C–C 118 to 120°)", "N1": "2 C at 1.35 Å (118° apart) and 1 Cu at 2.03 Å", "N2": "2 H at 1.01 Å (115° apart) and 1 C at 1.36 Å", "H1, H3 and H5": "1 C at 1.08 Å", "H2": "1 N at 1.01 Å, facing 1 I at 2.98 Å (N–H···I 116°)", "H4": "1 N at 1.01 Å, facing 1 N at 2.33 Å (N–H···N 138°)", "I": "3 Cu (1 at 2.60, 1 at 2.62 and 1 at 2.70 Å)", "Br": "1 C at 1.90 Å"}, "shortest_distances_of_other_pairs_Å": {"Cu–C": 2.91}, "lowest_mixture_of_other_formulas": [{"formula": "NH4Br", "space_group": "P-43m", "share_of_atoms": 0.4, "formation_energy_eV_per_atom": -0.6, "structure_is_from": "the Materials Project"}, {"formula": "C", "share_of_atoms": 0.333}, {"formula": "NH4I", "space_group": "P4/nmm", "share_of_atoms": 0.1, "formation_energy_eV_per_atom": -0.499, "structure_is_from": "the Materials Project"}, {"formula": "Cu4I5", "space_group": "I-4", "share_of_atoms": 0.09, "formation_energy_eV_per_atom": -0.215, "structure_is_from": "OQMD"}, {"formula": "N2", "space_group": "P4_2/mnm", "share_of_atoms": 0.05, "formation_energy_eV_per_atom": -0.047, "structure_is_from": "the Materials Project"}, {"formula": "Cu", "share_of_atoms": 0.027}], "energy_above_that_mixture_meV_per_atom": 239}, "measured": ["The calculation began from the structure of COD 2211585 (doi:10.1107/S1600536806045740).", "Measured: volume 13.26 Å³/atom (180 K, diffraction)."], "structure": {"cell": {"a": 8.704, "b": 4.104, "c": 21.569, "beta": 97.64}, "sites": [["Cu", "4e", 0.0395, 0.1789, 0.207], ["C", "4e", 0.1698, 0.5404, 0.5968], ["C", "4e", 0.2799, 0.6291, 0.5597], ["C", "4e", 0.3502, 0.2519, 0.1632], ["C", "4e", 0.434, 0.54, 0.577], ["C", "4e", 0.4687, 0.1545, 0.1289], ["N", "4e", 0.2037, 0.1405, 0.149], ["N", "4e", 0.3829, 0.0485, 0.7138], ["H", "4e", 0.05, 0.6145, 0.5853], ["H", "4e", 0.2908, 0.5539, 0.2305], ["H", "4e", 0.4136, 0.7366, 0.3567], ["H", "4e", 0.4772, 0.5976, 0.2153], ["H", "4e", 0.4754, 0.1188, 0.9495], ["I", "4e", 0.1486, 0.1673, 0.3252], ["Br", "4e", 0.2194, 0.6471, 0.9834]], "relaxed_in": "r²SCAN+rVV10", "before_relaxation": {"source": "a measured one from the Crystallography Open Database", "space_group": "P2_1/c", "cell": {"a": 8.739, "b": 4.212, "c": 21.896, "beta": 99.14}, "sites": [["Cu", "4e", 0.041, 0.1697, 0.2011], ["C", "4e", 0.1732, 0.5562, 0.5946], ["C", "4e", 0.2809, 0.6392, 0.5587], ["C", "4e", 0.3528, 0.2329, 0.1609], ["C", "4e", 0.4348, 0.5445, 0.5762], ["C", "4e", 0.4702, 0.1437, 0.1273], ["N", "4e", 0.2068, 0.1228, 0.146], ["N", "4e", 0.3857, 0.0752, 0.7116], ["H", "4e", 0.0696, 0.6278, 0.5828], ["H", "4e", 0.3088, 0.5185, 0.2291], ["H", "4e", 0.4263, 0.7139, 0.36], ["H", "4e", 0.4591, 0.5815, 0.2161], ["H", "4e", 0.4872, 0.1093, 0.9468], ["I", "4e", 0.1446, 0.1592, 0.3225], ["Br", "4e", 0.2209, 0.6376, 0.9837]]}}, "notes_on_the_results": {"notes": ["DFT reaches this structure both by itself and after a learned potential has taken the relaxation's first steps. No distortion of lower symmetry was looked for, except any that an order of spins or orbitals brings, so the crystal may be unstable against one.", "Through its 1 N and 3 I, Cu shares edges with 2 Cu, and corners with 2 Cu (Cu–I–Cu 101°). That count leaves out C and Br.", "The strongest bonds, judged by their lengths, form chains, and the shortest contact between those is N–H at 2.33 Å. Between atoms other than H it is N–N at 3.15 Å.", "The formation energy is relative to fcc Cu, graphite, N₂ molecules, H₂ molecules, solid I₂ and solid Br₂.", "The relaxed crystal is itself among the listed phases, and the Materials Project or the COD lists a sample in its space group.", "No moments survive from a start with parallel spins.", "The band gap is direct, at Γ. The valence bands are as high at the zone-boundary point k = (0.5, 0, 0), to within 0.01 eV. Here k is in the reciprocal axes of the conventional cell."]}, "run_times": {"relaxation_and_ground_state": ["The learned potential PET-MAD, first guess at the structure, which DFT may not use (60 atoms): 39 s on 4 vCPUs (AMD EPYC).", "r²SCAN+rVV10 single point, 3 runs (60 atoms): from 9 s (15 k-points) to 25 s (18 k-points, spin-polarised) on 16 vCPUs (AMD EPYC), summing to 58 s.", "r²SCAN+rVV10 relaxation, 4 runs (60 atoms): from 19 s (18 k-points, 2 steps) to 48 s (18 k-points, 12 steps) on 16 vCPUs, summing to 2.1 min.", "r²SCAN+rVV10 single point with band energies, 3 runs (60 atoms, 18 k-points): from 24 s (bands at 20 k-points) to 37 s (bands at 63 k-points) on 16 vCPUs (AMD EPYC), summing to 91 s.", "r²SCAN+rVV10+SOC single point with band energies (60 atoms, 15 k-points, bands at 14 k-points): 53 s on 16 vCPUs (AMD EPYC).", "Together these used 91 vCPU-minutes."]}}